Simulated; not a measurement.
{"formula": "Cs3YTh2Se6", "space_group": "C2/m", "property": "plasma frequency and Fermi velocity", "method": {"name": "r²SCAN+rVV10", "program": "The DFT code and BoltzTraP2 26.3.1", "known_error": "In our tests on 28 metals, its plasma frequencies missed the measured ones by 13% in the median and were mostly too high, most of all in the magnets Fe and FeSn, at 1.7 and 2.6 times the measured."}, "notes": ["BoltzTraP2 interpolated the bands from 462 irreducible k-points. The sums over the Fermi surface are at 300 K, without spin–orbit coupling. The plasma frequency is Drude's, unscreened. All electrons are taken to have one mean free path λ, which isn't calculated. Correlations that make electrons heavier are left out."], "values": {"plasma_frequency_eV": 2.39, "rms_fermi_velocity_1e5_m_per_s": 3.71, "resistivity_times_mean_free_path_1e-16_ohm_m2": 33.0, "lowest_plasma_frequency_eV": 1.42, "highest_plasma_frequency_eV": 2.75, "resistivity_times_mean_free_path_along_best_axis_1e-16_ohm_m2": 25.0, "resistivity_times_mean_free_path_along_worst_axis_1e-16_ohm_m2": 85.9}, "structure": {"cell": {"a": 7.349, "b": 12.734, "c": 8.753, "beta": 106.25}, "sites": [["Cs", "2a", 0, 0, 0], ["Cs", "4g", 0, 0.3322, 0], ["Y", "2d", 0, 0.5, 0.5], ["Th", "4h", 0, 0.1665, 0.5], ["Se", "4i", 0.2361, 0, 0.6946], ["Se", "8j", 0.2288, 0.3356, 0.6939]], "relaxed_in": "r²SCAN+rVV10", "starting_structure": "a calculated one from the Alexandria database"}, "ground_state": {"method": "r²SCAN+rVV10", "program": "dft", "energy_above_hull_meV_per_atom": 27, "magnetic_order": "none"}, "notes_on_the_results": {"notes": ["The plasma frequency is 2.75 eV along b, 2.74 along a and 1.42 normal to the ab plane, with a root mean square of 2.39. On their own k-mesh, these sums have 0.52 states per eV and atom at the Fermi level.", "The resistivity times λ is 25.0 × 10⁻¹⁶ Ω m² along b, 25.4 along a and 85.9 normal to the ab plane, with a harmonic mean of 33.0."]}, "run_times": {"this_property": ["r²SCAN+rVV10 single point with band energies, 5 runs (12 atoms, 108 k-points): from 15 s (bands at 320 k-points) to 51 s (bands at 462 k-points) on 16 vCPUs, summing to 3.0 min.", "BoltzTraP2, band interpolation and Boltzmann transport, 3 runs (12 atoms, 4 bands): from 2 s (160 irreducible k-points) to 3 s (72 irreducible k-points) on 4 vCPUs (AMD EPYC), summing to 7 s.", "Together these used 49 vCPU-minutes."]}}